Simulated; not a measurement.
{"formula": "NaMg2(SO3)2(OH)·H2O", "space_group": "P-1", "property": "spin–orbit splittings at the band edges", "method": {"name": "r²SCAN with spin–orbit coupling", "program": "dft", "known_error": "In our tests on 11 semiconductors with no atom heavier than tellurium, r²SCAN's split-off energies were typically 5% under the measured ones (in Carrier and Wei, arXiv:cond-mat/0403409), while its gaps are usually too narrow, and its spin splittings have had only one test against measurement (Sakano et al., arXiv:1205.3005)."}, "notes": ["The bands, and so the gap, were made self-consistent with spin–orbit coupling, with no atom moved.", "The crystal has an inversion, which with time reversal keeps every level twofold, so no band's spins are split.", "Coordinates of k are in the reciprocal axes of the conventional cell.", "The remaining notes are on the crystal's structure and ground state.", "The gap in r²SCAN+rVV10 is typically 20 to 30% too narrow, by our tests."], "values": {"r²SCAN_gap_without_the_coupling_eV": 5.41, "r²SCAN_gap_with_the_coupling_eV": 5.41, "valence_top_at": "Γ", "conduction_bottom_at": "near k = (−0.56, 0.35, 0.21)", "valence_spin_splitting_meV": 0, "valence_spin_splitting_coefficient_α_eV_Å": 0, "conduction_spin_splitting_meV": 0, "conduction_spin_splitting_coefficient_α_eV_Å": 0}, "structure": {"cell": {"a": 6.278, "b": 7.675, "c": 8.815, "alpha": 100.29, "beta": 109.63, "gamma": 112.26}, "sites": [["Na", "2i", 0.0679, 0.178, 0.4141], ["Mg", "1a", 0, 0, 0], ["Mg", "1d", 0.5, 0, 0], ["Mg", "2i", 0.3186, 0.8273, 0.3102], ["H", "2i", 0.0518, 0.5567, 0.7679], ["H", "2i", 0.1167, 0.7133, 0], ["H", "2i", 0.1992, 0.4439, 0.2296], ["S", "2i", 0.2571, 0.2582, 0.7999], ["S", "2i", 0.4359, 0.6964, 0.6534], ["O", "2i", 0.0156, 0.8319, 0.3449], ["O", "2i", 0.0987, 0.5168, 0.2141], ["O", "2i", 0.2138, 0.8542, 0.0722], ["O", "2i", 0.2337, 0.0865, 0.8756], ["O", "2i", 0.2861, 0.2509, 0.2307], ["O", "2i", 0.322, 0.7466, 0.7734], ["O", "2i", 0.4054, 0.2444, 0.6977], ["O", "2i", 0.4698, 0.8596, 0.5711]], "relaxed_in": "r²SCAN+rVV10", "starting_structure": "a calculated one from the Materials Project"}, "ground_state": {"method": "r²SCAN+rVV10", "program": "dft", "energy_above_hull_meV_per_atom": 50, "magnetic_order": "none"}, "notes_on_the_results": {"notes": ["Without the coupling, neither edge is a threefold level that lies clear of the other bands, so no split-off energy is given."]}, "run_times": {"this_property": ["r²SCAN single point, 2 runs (32 atoms): 9 s (36 k-points) and 15 s (120 k-points) on 16 vCPUs (AMD EPYC).", "r²SCAN single point with band energies, 3 runs (32 atoms, 36 k-points): from 9 s (bands at 15 k-points) to 21 s (bands at 125 k-points) on 16 vCPUs (AMD EPYC), summing to 42 s.", "r²SCAN+SOC single point with band energies (32 atoms, 36 k-points, with a search for the band edges over many further k-points): 29 s on 16 vCPUs (AMD EPYC).", "Together these used 25 vCPU-minutes."]}}